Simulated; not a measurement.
{"material": "amorphous Si₃N₄", "defect": "interstitial Zn", "method": "These results are calculated by density functional theory, in the hybrid HSE06 unless a key names another functional. The film is modelled by 6 periodic cells, with no surface, which were chosen from 32 for a low energy, a wide gap and few dangling bonds. First learned NEP potentials quenched them from the melt at about 20 K/ps and a chosen density, with springs against gas molecules, and the learned PET-MAD-S 1.6 annealed those. r²SCAN then aged each by keeping whichever of over 100 local disturbances lowered it, and r²SCAN+rVV10 relaxed it to zero stress. Plain r²SCAN then relaxed its atoms once more. Each site is a random hollow of a cell. The film only relaxes about the defect, and isn't melted or annealed with it, so an impurity that was there during growth may be bonded otherwise. The search can move the defect by a bond or more, and to another place at each charge. Our plane-wave PAW DFT code relaxed each charge at fixed volume and spin, first in r²SCAN (500 eV) from distorted starts and from the neighbouring charges' structures, and then in HSE06 (450 eV) from the best of those, at Γ. Spin–orbit coupling and zero-point motion are left out. Charged cells have Kumagai and Oba's correction, and vertical levels that of Gake et al., both in our own code, with the film's dielectric constants from perturbation theory in r²SCAN, at Γ in one to three of its cells.", "known_error": "In our tests, mostly on vacancies, H and main-group guests in oxides and nitrides, a site's thermodynamic level in HSE06 moved by 0.05 eV in VASP at the same structures (root mean square), by 0.2 in a cell four times as large, and by 0.2 with 60% more starts, which moved a mean of six sites by 0.1. Most hardly moved, and a few by 1 eV or more. Those starts moved HSE06's vertical levels by 0.4 eV, and formation energies in both HSE06 and r²SCAN by 0.2, apart from two sites in Si₃N₄. Where we compared them, HSE06's gaps of such cells lay from about 1.5 eV under measured ones (SiO₂ and AlN) to about 1 over (Nb₂O₅), so whether a level near an edge is in a real film's gap isn't settled.", "check_against_measurements": "We found no measured level of an identified defect in an amorphous nitride. In HSE06, eleven vertical levels in amorphous oxides were 0.9 eV from measured absorption, photoemission and detrapping energies (root mean square), which misses our bar of 0.6, though an absorption also has the attraction that these leave out. The error in a change was 1.2 eV, against 2.1 for predicting none. HSE06's thermodynamic levels in two silicate glasses failed against redox potentials in melts: under 80% of pairs were in order, and changes were worse than predicting none. A melt compensates each charge and these cells don't, and the errors follow the defect's charge, by about 1 eV for each unit.", "warnings": [], "definitions": "A level is the Fermi level at which two relaxed charges are equal in energy, whatever barrier lies between them. A vertical level keeps the atoms of its first charge, and has no attraction between electron and hole. Each method's edges are its own highest filled and lowest empty levels of the same cell with nothing added. They can be tail states, and they and the film's own traps can lie on the miscoordinated atoms that a fast quench leaves. U is the level at which a charge gains an electron less that at which it loses one. It is given only at sites where every carrier is on or beside the defect, and the spin on the Zn changes in both steps with no bond between anions made or broken, so its mean needn't be the difference of the mean levels. A carrier counts as spread if under about half of it lies in a sphere of 15 atoms' volume. So small a cell can't hold a shallow, hydrogen-like state. A state with no unpaired electron is spin-restricted. Each method has its own state of each charge, which is the lowest that it found, except that one with a spread carrier has to be 0.7 eV lower to count, and one with a carrier trapped elsewhere 0.5 eV. Charges that weren't tried can be lower, as the film itself can trap further carriers. A bond is any contact within 0.45 Å of the covalent radii's sum that no third atom bridges at over 80°. Formation energies have the Fermi level at the method's own valence edge, and exchange atoms with hcp Zn. They leave out what the glass itself gained, where undoing the defect shows a gain. If the Zn held all the change, its formal valence would be the charge. An atom's spin or share is that in its Voronoi cell.", "charges_tried": ["+2", "+1", "0"], "site": "5 of 6", "place_angstrom": [6.57, 2.37, 1.57], "the_host_cells_atoms_by_number_of_bonds_in_r2scan": {"N": {"3": 62, "4": 2}, "Si": {"4": 46, "5": 2}}, "structure_before_relaxing_made_from_the_r2scan_host": {"lattice_angstrom": [[10.525, -0.231, 0.111], [-0.231, 10.888, -0.115], [0.111, -0.115, 10.634]], "positions_angstrom": {"N1": [6.14, 2.13, 5.63], "N2": [4.15, 8.65, 9.41], "N3": [0.0, 9.87, 6.11], "N4": [9.1, 1.1, 1.69], "N5": [2.66, 4.14, 2.03], "N6": [0.7, 3.73, 5.88], "N7": [0.6, 5.98, 2.21], "N8": [2.1, 9.37, 7.78], "N9": [10.3, 8.04, 4.06], "N10": [5.44, 8.87, 4.57], "N11": [0.12, 5.37, 7.87], "N12": [2.52, 6.54, 8.42], "N13": [10.25, 6.74, 10.46], "N14": [2.95, 8.1, 3.12], "N15": [2.86, 10.4, 5.28], "N16": [4.92, 2.4, 8.09], "N17": [0.61, 7.28, 6.35], "N18": [9.26, -0.08, 9.71], "N19": [9.66, 2.34, 9.97], "N20": [4.09, 3.38, 10.2], "N21": [3.01, 10.22, 1.38], "N22": [3.93, 6.18, 0.25], "N23": [1.98, 7.76, 0.43], "N24": [7.97, 9.68, 3.12], "N25": [8.22, 8.2, 5.68], "N26": [0.35, 0.19, 3.72], "N27": [6.12, 10.61, 1.55], "N28": [1.26, 1.12, 6.49], "N29": [5.15, 4.62, 6.05], "N30": [10.47, 2.83, 3.38], "N31": [7.03, 5.16, 3.85], "N32": [1.1, 1.26, 0.99], "N33": [8.49, 5.02, 9.68], "N34": [3.44, 2.35, 5.84], "N35": [2.41, 1.85, 3.49], "N36": [1.78, 5.57, 4.56], "N37": [8.13, 8.81, 0.47], "N38": [6.83, 9.54, 8.66], "N39": [6.42, 5.4, 0.99], "N40": [5.69, 7.95, 1.97], "N41": [5.95, 7.3, 7.39], "N42": [8.55, 3.98, 1.61], "N43": [3.24, 7.78, 5.89], "N44": [8.38, 3.35, 5.62], "N45": [6.32, 7.19, 10.03], "N46": [8.67, 6.76, 2.26], "N47": [4.72, 10.14, 7.23], "N48": [7.15, 2.58, 10.06], "N49": [4.84, 0.74, 3.73], "N50": [4.03, 1.66, 1.36], "N51": [7.44, 1.88, 3.26], "N52": [3.21, 0.65, 9.47], "N53": [7.64, 5.71, 6.67], "N54": [7.04, 10.66, 5.75], "N55": [5.97, 4.81, 8.76], "N56": [2.23, 3.36, 8.13], "N57": [9.67, 5.49, 4.77], "N58": [7.55, 1.21, 7.78], "N59": [4.93, 3.42, 3.47], "N60": [4.44, 6.27, 3.86], "N61": [1.66, 4.91, 10.36], "N62": [8.75, 7.65, 8.43], "N63": [0.15, 9.09, 1.59], "N64": [9.34, 1.27, 5.51], "Si65": [6.0, 5.54, 7.22], "Si66": [1.6, 10.38, 6.49], "Si67": [8.34, 9.19, 9.41], "Si68": [9.95, 9.41, 3.14], "Si69": [3.11, 4.68, 0.42], "Si70": [2.07, 8.8, 1.75], "Si71": [3.39, 1.04, 4.69], "Si72": [2.76, 0.76, 0.57], "Si73": [5.68, 3.25, 9.38], "Si74": [6.94, 5.61, 9.91], "Si75": [6.44, 10.62, 7.35], "Si76": [1.4, 4.75, 3.05], "Si77": [4.68, 0.23, 2.08], "Si78": [8.56, 3.54, 10.53], "Si79": [7.62, 5.35, 2.2], "Si80": [7.73, 0.42, 2.46], "Si81": [8.31, 1.43, 9.26], "Si82": [0.03, 0.45, 5.46], "Si83": [3.52, 10.02, 8.53], "Si84": [10.05, 1.04, 0.24], "Si85": [0.92, 6.4, 0.55], "Si86": [4.72, 7.88, 3.34], "Si87": [3.43, 2.38, 8.95], "Si88": [5.4, 6.75, 0.8], "Si89": [5.9, 2.08, 3.99], "Si90": [7.67, 7.37, 7.05], "Si91": [4.92, 2.91, 6.47], "Si92": [7.75, 1.63, 6.09], "Si93": [7.14, 9.31, 4.81], "Si94": [3.21, 7.25, 9.87], "Si95": [9.61, 6.15, 8.97], "Si96": [9.91, 2.84, 5.18], "Si97": [3.59, 2.8, 2.58], "Si98": [9.41, 7.81, 1.01], "Si99": [4.15, 9.3, 5.74], "Si100": [8.1, 4.95, 5.23], "Si101": [0.47, 5.53, 5.91], "Si102": [5.34, 4.91, 4.3], "Si103": [8.87, 2.61, 2.54], "Si104": [2.08, 7.7, 7.17], "Si105": [0.91, 1.52, 2.78], "Si106": [9.96, 6.51, 3.39], "Si107": [2.89, 6.87, 4.43], "Si108": [6.92, 9.07, 1.65], "Si109": [1.61, 4.97, 8.63], "Si110": [10.02, 8.13, 5.72], "Si111": [5.72, 8.21, 8.82], "Si112": [1.89, 2.71, 6.55], "Zn113": [6.57, 2.37, 1.57]}}, "gap_in_hse06_ev": 4.1, "gap_in_r2scan_ev": 3.12, "levels": [{"charges": "+2/+1", "above_valence_edge_in_hse06_ev": 2.02, "below_conduction_edge_in_hse06_ev": 2.08, "above_valence_edge_in_r2scan_ev": 1.27, "notes_on_hse06": ["Here a carrier lies mainly on the film's atoms beyond the defect's first neighbours at charge +1, in a trap that the film has anyway or that the defect made."]}, {"charges": "+1/0", "above_valence_edge_in_hse06_ev": 2.07, "below_conduction_edge_in_hse06_ev": 2.04, "above_valence_edge_in_r2scan_ev": 1.48, "notes_on_hse06": ["Here a carrier lies mainly on the film's atoms beyond the defect's first neighbours at charge +1, in a trap that the film has anyway or that the defect made."]}], "vertical_levels": [{"from_charge": "0", "to_charge": "+1", "above_valence_edge_in_hse06_ev": 0.29, "below_conduction_edge_in_hse06_ev": 3.82}], "gained_by_the_glass_itself_in_r2scan_ev": 0.2, "states_in_hse06": [{"charge": "+2", "unpaired_electrons": 0, "lowest_of_the_charges_tried_at_fermi_levels": "below 2.02 eV", "formation_energy_in_r2scan_ev": -0.31, "correction_included_in_hse06_ev": 1.17, "bonds_of_the_added_Zn": "N at 1.94, N at 2.18, N at 2.25, N at 2.29 Å", "unpaired_electrons_tried_in_either_method": [0], "starts": {"HSE06": 1, "r²SCAN": 10}, "largest_force_ev_per_angstrom": 0.022, "relaxed_positions_of_atoms_that_moved_over_0.15_angstrom": {"N18": [9.52, -0.25, 9.63], "N48": [6.86, 2.81, 10.29], "N59": [5.0, 3.41, 3.33], "Si78": [8.44, 3.47, 10.47], "Si81": [8.77, 1.13, 8.94], "Zn113": [5.75, 3.23, 1.3]}}, {"charge": "+1", "unpaired_electrons": 1, "carriers": "some trapped elsewhere in the film", "lowest_of_the_charges_tried_at_fermi_levels": "above 2.02 eV and below 2.07 eV", "formation_energy_in_r2scan_ev": 0.96, "correction_included_in_hse06_ev": 0.51, "bonds_of_the_added_Zn": "N at 1.92, N at 2.15, N at 2.23, N at 2.34 Å", "atoms_with_most_spin": [{"atom": "Si81", "spin": 0.6, "from_the_added_atom_angstrom": 5.1, "bonds": "N at 1.73, N at 1.77, N at 1.81 Å"}], "other_minima": [{"uncorrected_energy_over_this_in_hse06_ev": 0.8, "unpaired_electrons": 1, "carriers": "on or beside the defect"}], "unpaired_electrons_tried_in_either_method": [1], "starts": {"HSE06": 3, "r²SCAN": 17}, "largest_force_ev_per_angstrom": 0.019, "relaxed_positions_of_atoms_that_moved_over_0.15_angstrom": {"N18": [9.61, -0.27, 9.61], "N48": [6.83, 2.85, 10.32], "Si78": [8.45, 3.41, 10.44], "Si81": [9.19, 1.17, 8.6], "Zn113": [5.8, 3.25, 1.35]}}, {"charge": "0", "unpaired_electrons": 0, "carriers": "on or beside the defect", "lowest_of_the_charges_tried_at_fermi_levels": "above 2.07 eV", "formation_energy_in_r2scan_ev": 2.44, "bonds_of_the_added_Zn": "N at 2.02, N at 2.17, N at 2.35, Si at 2.37 Å", "other_minima": [{"uncorrected_energy_over_this_in_hse06_ev": 0.15, "unpaired_electrons": 0}], "unpaired_electrons_tried_in_either_method": [0, 2], "starts": {"HSE06": 2, "r²SCAN": 32}, "largest_force_ev_per_angstrom": 0.014, "relaxed_positions_of_atoms_that_moved_over_0.15_angstrom": {"N4": [8.79, 1.16, 1.43], "N18": [9.32, -0.1, 9.57], "N19": [9.9, 2.32, 9.84], "N21": [2.87, 10.23, 1.41], "N24": [7.97, 9.42, 3.2], "N27": [5.92, 10.59, 1.5], "N30": [10.29, 2.6, 3.42], "N32": [0.97, 1.2, 1.04], "N45": [6.34, 7.03, 9.95], "N48": [7.45, 2.55, 9.86], "N50": [3.86, 1.64, 1.43], "N55": [6.21, 4.58, 8.55], "N58": [7.4, 1.43, 7.74], "N64": [9.37, 1.3, 5.77], "Si68": [9.79, 9.37, 3.18], "Si73": [6.44, 2.86, 8.54], "Si74": [6.95, 5.43, 9.85], "Si76": [1.62, 5.05, 3.07], "Si77": [4.52, 0.16, 2.13], "Si78": [8.8, 3.52, 10.49], "Si80": [7.02, 1.21, 1.59], "Si81": [8.59, 1.42, 9.07], "Si87": [3.54, 2.49, 9.01], "Si92": [7.71, 1.62, 5.93], "Si97": [3.44, 2.79, 2.66], "Si105": [0.78, 1.46, 2.84], "Si108": [6.97, 9.22, 1.77], "Zn113": [5.52, 2.83, 0.71]}}]}